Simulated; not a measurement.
{"reaction": "[Bi(H₂O)₈]³⁺ + F⁻ ⇌ [BiF(H₂O)₇]²⁺ + H₂O", "what": "Binding of F⁻, to give Bi(III) with 1 × fluoride, at a net charge of +2", "ligand": {"name": "fluoride", "as_a_neutral_molecule": "HF", "SMILES_without_its_movable_protons,_and_with_its_donors_numbered": "[F-:1]"}, "about": "An equilibrium in water at 25 °C and infinite dilution, of the sort that decides what wet etches, cleans and polishes dissolve and keep in solution. A complex here has one central atom, and is given in its lowest form found, with whatever number of bound waters that has. Ions and ligands are crossed to fill series, so many of these species would really precipitate, polymerise or react further, or form too slowly to be seen, and none of that is considered.", "series": ["Binding of F⁻, to give M(III) with 1 × fluoride, at a net charge of +2", "Binding of L, with a charge of −1, to give Bi(III) with 1 × L, at a net charge of +2", "Binding of F⁻, to give Bi(III) with n × fluoride, at a net charge of +3 − n"], "method": {"solvent": "There are two models of the water, both inside a continuum. The fuller one gives each solute 12 explicit outer waters, beyond any that are bound to its centre. The other has no outer waters. The continuum has no hydrogen bonds, and hydrates small or highly charged ions too weakly, so without outer waters a reaction that neutralises charge is often too favourable by many powers of ten.", "structures": "The learned potential OrbMol-v2, with a cheap continuum and corrections from DFT, searched the number of bound waters, the donors, the protons' places, the shape and the conformation. The lowest forms were then relaxed in B3LYP-D4 by PySCF, in C-PCM water with SMD's radii, with def2-SVP on H to F, def2-TZVP on heavier atoms (less the main groups' f functions), and diffuse functions on N, chalcogens and halogens. They were ranked by their free energy in ωB97M-V, the main method, less 8 kJ/mol for each bound water, which is our estimate of its gain from outer waters. The lowest was given outer waters, as were any close second and any likely form with one or two more bound waters, which may last only among outer ones. The lowest of those was then taken, by that method and the potential's vibrations, or by DFT's own where those were in doubt. It's used in every method. The model with no outer waters uses the form from which that cluster was begun, which needn't be its own lowest. Except under its clusters, a species is described below as it is with no outer waters.", "outer_waters": "The learned potential searched about 250 arrangements of the outer waters on that form, and B3LYP-D4 relaxed the whole of the likeliest cluster in which the solute keeps its protons and ligands. Its vibrations are from one-sided differences of DFT's forces, less the potential's estimate of their anharmonic error. A solute X has the chemical potential of X(H₂O)₁₂, less that of (H₂O)₁₂ at a twelfth of the liquid's concentration. One minimum so stands for the liquid's many arrangements. Bound waters may come off as it relaxes, which leaves more than 12 outer ones, and those further ones are subtracted at water's own chemical potential. The solute's conformation isn't searched again among the waters, so it may keep an inner hydrogen bond that they would really open. A free ligand, or an ion with only water's ligands, usually has the mean of two or three independent searches. Any CCSD(T) value with outer waters is ωB97M-V's, plus what CCSD(T) changes in the reaction without them, in which each proton is for this counted as H₃O⁺ less H₂O. There is none if a species has another form among the waters.", "free_energies": "All methods share the terms for nuclear motion: a rigid rotor with B3LYP-D4's unscaled harmonic vibrations, from differences of its forces, with Grimme's free-rotor entropy for modes under about 100 cm⁻¹. Small imaginary wavenumbers, which waters' nearly free turns often give, count as real. The terms include the spin's multiplicity and the symmetry number, which for a complex and its clusters is that of its donors on the nearest ideal polyhedron, halved if it's chiral and its ligand isn't. A linear complex has the whole molecule's, if that is larger. Other forms, conformers and orbital degeneracy aren't counted. Solutes are at 1 mol/L, and water is the pure liquid.", "energies": "Final energies are single points by PySCF, in the def2-TZVPD basis with density fitting, in SMD's continuum of water at 25 °C, with SMD18's radii for Br and I and at least 2 Å for each metal. Elements past Kr have def2's scalar-relativistic core potentials, and there is no other relativity, no spin–orbit coupling and no counterpoise correction. The second continuum is C-PCM, with 1.2 times the van der Waals radii (1.32 Å for H, and at least 2.4 Å for metals) and no surface tensions. The values in a vacuum are on the same structures. There most ions with two or more negative charges don't bind their last electrons, which only the basis holds in. CCSD(T) is a composite estimate of its basis limit in a vacuum, with ωB97M-V's solvation energy added: Hartree–Fock in quadruple zeta, MP2's correlation extrapolated from triple and quadruple zeta (both by PySCF), and Psi4's DLPNO-CCSD(T) less its local MP2 in triple zeta, with its normal cut-offs, but for a tight one on pairs and looser ones on triples. The bases are jun-cc-pV(n+d)Z for H, B to F and Al to Cl, cc-pwCVnZ for the d block, and aug-cc-pwCVnZ less its highest diffuse shell for the heavier p block, with core potentials from Cu on. The d block's outer cores and the heavier p block's d shells are correlated, and other cores are frozen. On 14 small reactions of ours, the local approximation was 0.014 eV (0.6% of their mean size) from canonical CCSD(T) on average, and at most 0.04 eV (3%), and bound every complex a little too weakly.", "water": "With outer waters, a water molecule's chemical potential is the step from (H₂O)₁₂ to (H₂O)₁₃, by the means of about 16 searches of each. Without them, it's that of one molecule in the continuum, at 55.34 mol/L.", "properties": "Charges, spins and Wiberg's bond orders are of ωB97M-V's orbitals in SMD, in intrinsic atomic orbitals that are built on the free atoms' Hartree–Fock orbitals. The frontier levels are that calculation's too, where the lowest empty one is often a diffuse state, and the dipole is about the centre of mass.", "tests": "Of 464 species that were searched again with twice the starts, 13 came out over 14 kJ/mol lower with outer waters, which is 2.5 powers of ten in a constant, and 13 as much higher. The largest fall was 25 kJ/mol. Of 925 searches of outer waters on ions that had several, 1 ended over 25 kJ/mol above their middle one, or the lower of two. Such a stray is left out, but wouldn't be noticed in a complex with a ligand, which nearly always has only one. In 189 reactions with no outer waters, ωB97M-V/def2-QZVPPD was 2.9 kJ/mol from the main method on average (4.2% of their free energies' mean size). In 189 reactions with no outer waters, ωB97M-V by Psi4 was 0.9 kJ/mol from the main method on average (1.3% of their free energies' mean size).", "runs": "The runs below include those on rival forms, whose warnings needn't apply to the forms that are used."}, "results": [{"model": "with 12 outer waters", "equation": "[Bi(H₂O)₈]³⁺ + F⁻ ⇌ [BiF(H₂O)₇]²⁺ + H₂O", "known_error": "Against 553 binding constants that were measured, or follow from measured constants, ωB97M-V's values with 12 outer waters were 2.5 powers of ten off on average (50% of their mean size), with a mean error of +1.8. The other methods' average misses were: PBE0-D3(BJ) 3.3, r²SCAN-D4 2.9, CCSD(T) 2.5 (on 131). Between like-charged cases that differ only in the ion or the ligand, the 2741 changes were off by 67% of their measured mean size, and 92% of the 1754 of a power of ten or more had the right sign. Within one oxidation state, the 2708 changes were off by 67% of their measured mean size, and 92% of the 1736 of a power of ten or more had the right sign. The check of ωB97M-V, whose marks were 2 powers of ten, 50% and 85%, was missed. For the 270 with a ligand that we class, like this one, as binding by one donor, the mean error was +0.3, with a standard deviation of 1.9. For the 51 with this case's charges, the mean error was +0.3, with a standard deviation of 2.1. For the 3 with this ion, the mean error was +3.4. For the 44 with this ligand, the mean error was +0.1, with a standard deviation of 1.5.", "scatter": "Independent searches of one solute's outer waters scatter by about 6 kJ/mol, which here is a standard deviation of about 1.4 in the value.", "log₁₀ K of binding": {"ωB97M-V": 4.4, "PBE0-D3(BJ)": 3.3, "r²SCAN-D4": 3.6, "CCSD(T)": 6.8}, "agreement": "The 4 methods agree in sign, and span 3.5, or 80% of ωB97M-V's value. They share the structures and the model of the water, whose errors aren't in that spread."}, {"model": "with no outer waters", "equation": "[Bi(H₂O)₈]³⁺ + F⁻ ⇌ [BiF(H₂O)₇]²⁺ + H₂O", "known_error": "Against 553 binding constants that were measured, or follow from measured constants, ωB97M-V's values with no outer waters were 9.3 powers of ten off on average (185% of their mean size), with a mean error of +9.3. The other methods' average misses were: PBE0-D3(BJ) 10.0, r²SCAN-D4 10.1, LC-ωPBE-D3(BJ) 10.4, CCSD(T) 9.1 (on 188). Between like-charged cases that differ only in the ion or the ligand, the 2741 changes were off by 121% of their measured mean size, and 93% of the 1754 of a power of ten or more had the right sign. Within one oxidation state, the 2708 changes were off by 120% of their measured mean size, and 93% of the 1736 of a power of ten or more had the right sign. The check of ωB97M-V, whose marks were 2 powers of ten, 50% and 85%, was missed. For the 270 with a ligand that we class, like this one, as binding by one donor, the mean error was +6.9, with a standard deviation of 5.1. For the 51 with this case's charges, the mean error was +10.5, with a standard deviation of 5.4. For the 3 with this ion, the mean error was +9.9. For the 44 with this ligand, the mean error was +14.4, with a standard deviation of 3.7.", "log₁₀ K of binding": {"ωB97M-V": 21.2, "PBE0-D3(BJ)": 20.9, "r²SCAN-D4": 22.0, "LC-ωPBE-D3(BJ)": 20.4, "CCSD(T)": 23.6}, "agreement": "The 5 methods agree in sign, and span 3.2, or 15% of ωB97M-V's value. They share the structures and the model of the water, whose errors aren't in that spread.", "in_another_continuum": {"ωB97M-V in C-PCM": 27.4}}], "free_energy's_parts_kJ_per_mol": {"ωB97M-V energy in a vacuum": -1336.6, "ωB97M-V SMD solvation": 1230.1, "B3LYP-D4 nuclear motion, with spin and symmetry": -14.3, "total with no outer waters": -120.8, "ωB97M-V change to the model with outer waters": 95.8, "total with 12 outer waters": -25.0}, "species": [{"species": "[Bi(H₂O)₈]³⁺", "spin": "singlet", "coordination_number": 8, "shape": "square antiprismatic", "bonds_to_the_centre": [{"donor": "H₂O", "B3LYP-D4_lengths_Å": [2.504, 2.509, 2.511, 2.514, 2.514, 2.516, 2.525, 2.53], "ωB97M-V_bond_orders": [0.24, 0.24, 0.23, 0.23, 0.23, 0.23, 0.23, 0.23]}], "ωB97M-V_charges_e": {"Bi": 1.86, "H₂O, on average": 0.14}, "most_positive_proton": {"on": "O", "ωB97M-V_charge_e": 0.435, "B3LYP-D4_bond_length_Å": 0.972}, "ωB97M-V_levels_eV": {"highest filled": -11.112, "lowest empty": 0.342}, "ωB97M-V_dipole_D": 4.78, "ωB97M-V_SMD_solvation_energy_kJ_per_mol": -1848.2, "CCSD_T1_diagnostic": 0.0111, "B3LYP-D4_zero_point_energy_kJ_per_mol": 506.8, "B3LYP-D4_symmetric_stretch_of_the_bonds_to_the_centre_cm⁻¹": 307, "symmetry_number": 8, "searched": {"relaxations by the learned potential": 264, "constitutions ranked by DFT": 14, "forms that DFT began to relax": 6}, "other_forms": [{"form": "[Bi(H₂O)₉]³⁺", "spin": "singlet", "shape": "tricapped trigonal prismatic", "donors": {"H₂O": 9}, "free_energy_above_it_with_no_outer_waters_kJ_per_mol": {"ωB97M-V": 1.1, "PBE0-D3(BJ)": 6.5, "r²SCAN-D4": 0.2, "LC-ωPBE-D3(BJ)": 7.2}}, {"form": "[Bi(H₂O)₇]³⁺", "spin": "singlet", "shape": "capped trigonal prismatic", "donors": {"H₂O": 7}, "free_energy_above_it_with_no_outer_waters_kJ_per_mol": {"ωB97M-V": 16.7, "PBE0-D3(BJ)": 12.4, "r²SCAN-D4": 18.5, "LC-ωPBE-D3(BJ)": 12.3}}], "forms_compared_with_outer_waters": {"about": "Each is from its own search, and as DFT left it. Their free energies are by ωB97M-V and the learned potential's vibrations, and are unsure by about 10 kJ/mol. ", "forms": [{"form": "[Bi(H₂O)₈]³⁺", "spin": "singlet", "shape": "square antiprismatic", "donors": {"H₂O": 8}, "free_energy_kJ_per_mol": 0}, {"form": "[Bi(H₂O)₈]³⁺", "spin": "singlet", "shape": "dodecahedral", "donors": {"H₂O": 8}, "free_energy_kJ_per_mol": 7}]}, "its_clusters_with_outer_waters": [{"hydrogen_bonds_given_to_the_outer_waters": 15, "hydrogen_bonds_taken_from_them": 6, "ωB97M-V_charge_on_them_e": 0.73, "B3LYP-D4_bonds_to_the_centre_Å": {"H₂O": [2.469, 2.471, 2.498, 2.564, 2.564, 2.583, 2.588, 2.599]}, "ωB97M-V_chemical_potential_less_that_with_no_outer_waters_kJ_per_mol": -25.7}, {"hydrogen_bonds_given_to_the_outer_waters": 16, "hydrogen_bonds_taken_from_them": 6, "ωB97M-V_charge_on_them_e": 0.73, "B3LYP-D4_bonds_to_the_centre_Å": {"H₂O": [2.464, 2.497, 2.508, 2.54, 2.566, 2.571, 2.582, 2.61]}, "ωB97M-V_chemical_potential_less_that_with_no_outer_waters_kJ_per_mol": -30.3}]}, {"species": "F⁻", "spin": "singlet", "ωB97M-V_most_negative_donor's_charge_e": -1.0, "ωB97M-V_levels_eV": {"highest filled": -10.196, "lowest empty": 3.901}, "ωB97M-V_dipole_D": 0.0, "ωB97M-V_SMD_solvation_energy_kJ_per_mol": -358.7, "CCSD_T1_diagnostic": 0.0207, "B3LYP-D4_zero_point_energy_kJ_per_mol": 0.0, "symmetry_number": 1, "its_clusters_with_outer_waters": [{"hydrogen_bonds_given_to_the_outer_waters": 0, "hydrogen_bonds_taken_from_them": 5, "ωB97M-V_charge_on_them_e": -0.36, "ωB97M-V_chemical_potential_less_that_with_no_outer_waters_kJ_per_mol": -73.5}, {"hydrogen_bonds_given_to_the_outer_waters": 0, "hydrogen_bonds_taken_from_them": 4, "ωB97M-V_charge_on_them_e": -0.35, "ωB97M-V_chemical_potential_less_that_with_no_outer_waters_kJ_per_mol": -68.4}, {"hydrogen_bonds_given_to_the_outer_waters": 0, "hydrogen_bonds_taken_from_them": 4, "ωB97M-V_charge_on_them_e": -0.33, "ωB97M-V_chemical_potential_less_that_with_no_outer_waters_kJ_per_mol": -70.5}]}, {"species": "[BiF(H₂O)₇]²⁺", "spin": "singlet", "coordination_number": 8, "shape": "dodecahedral", "bonds_to_the_centre": [{"donor": "F", "B3LYP-D4_lengths_Å": [2.156], "ωB97M-V_bond_orders": [0.47]}, {"donor": "H₂O", "B3LYP-D4_lengths_Å": [2.522, 2.524, 2.53, 2.54, 2.543, 2.668, 2.712], "ωB97M-V_bond_orders": [0.23, 0.23, 0.22, 0.22, 0.21, 0.16, 0.14]}], "ωB97M-V_charges_e": {"Bi": 1.85, "F": -0.7, "H₂O, on average": 0.12}, "most_positive_proton": {"on": "O", "ωB97M-V_charge_e": 0.433, "B3LYP-D4_bond_length_Å": 0.972}, "ωB97M-V_levels_eV": {"highest filled": -10.83, "lowest empty": 0.456}, "ωB97M-V_dipole_D": 6.55, "ωB97M-V_SMD_solvation_energy_kJ_per_mol": -945.9, "CCSD_T1_diagnostic": 0.0122, "B3LYP-D4_zero_point_energy_kJ_per_mol": 441.9, "symmetry_number": 1, "searched": {"relaxations by the learned potential": 264, "constitutions ranked by DFT": 20, "forms that DFT began to relax": 8}, "other_forms": [{"form": "[BiF(H₂O)₆]²⁺", "spin": "singlet", "shape": "pentagonal bipyramidal", "donors": {"F": 1, "H₂O": 6}, "free_energy_above_it_with_no_outer_waters_kJ_per_mol": {"ωB97M-V": 8.3, "PBE0-D3(BJ)": 6.8, "r²SCAN-D4": 10.3, "LC-ωPBE-D3(BJ)": 4.8}}, {"form": "[BiF(H₂O)₅]²⁺", "spin": "singlet", "shape": "pentagonal pyramidal", "donors": {"F": 1, "H₂O": 5}, "free_energy_above_it_with_no_outer_waters_kJ_per_mol": {"ωB97M-V": 7.2, "PBE0-D3(BJ)": 7.9, "r²SCAN-D4": 12.0, "LC-ωPBE-D3(BJ)": 2.4}}], "B3LYP-D4_harmonic_wavenumbers_cm⁻¹": "48i 20 40 51 53 64 75 79 86 92 98 102 111 116 123 129 131 135 139 156 169 179 194 205 229 230 276 324 356 372 405 410 416 427 428 440 465 516 523 526 529 538 1558 1560 1561 1566 1568 1572 1574 3733 3735 3736 3738 3740 3742 3753 3816 3816 3818 3820 3820 3821 3833", "B3LYP-D4_atoms_Å": "Bi 0.000 0.000 0.000; F -1.818 1.005 0.577; O 0.529 -0.996 2.256; O -1.067 -0.466 -2.239; O 0.897 1.833 1.512; O 1.217 -2.326 -0.680; O -1.669 -1.894 0.307; O 2.638 0.189 -0.351; O 0.353 1.976 -1.541; H -0.484 2.352 -1.864; H -1.241 -2.715 0.603; H 1.809 2.071 1.275; H -1.442 -1.362 -2.270; H 0.683 -0.299 2.916; H 2.881 0.840 -1.029; H 0.741 -2.779 -1.395; H -0.199 -1.535 2.609; H 0.389 2.659 1.446; H 2.838 -0.678 -0.745; H 0.799 2.704 -1.077; H -0.444 -0.416 -2.983; H -2.339 -1.694 0.983; H 1.214 -2.957 0.058", "forms_compared_with_outer_waters": {"about": "Each is from its own search, and as DFT left it. Their free energies are by ωB97M-V and the learned potential's vibrations, and are unsure by about 10 kJ/mol. ", "forms": [{"form": "[BiF(H₂O)₇]²⁺", "spin": "singlet", "shape": "dodecahedral", "donors": {"F": 1, "H₂O": 7}, "free_energy_kJ_per_mol": 0}, {"form": "[BiF(H₂O)₅]²⁺", "spin": "singlet", "shape": "pentagonal pyramidal", "donors": {"F": 1, "H₂O": 5}, "free_energy_kJ_per_mol": 5}]}, "its_clusters_with_outer_waters": [{"hydrogen_bonds_given_to_the_outer_waters": 13, "hydrogen_bonds_taken_from_them": 5, "ωB97M-V_charge_on_them_e": 0.55, "B3LYP-D4_bonds_to_the_centre_Å": {"F": [2.307], "H₂O": [2.483, 2.487, 2.489, 2.515, 2.593, 2.626, 2.701]}, "ωB97M-V_chemical_potential_less_that_with_no_outer_waters_kJ_per_mol": -12.1}], "the_first_cluster's_B3LYP-D4_atoms_Å": "Bi 0.000 0.000 0.000; F -2.008 1.105 -0.262; O 0.976 -1.385 2.104; O -0.641 -0.445 -2.391; O -0.064 1.330 2.103; O 1.181 -2.254 -0.645; O -1.745 -1.466 0.985; O 2.555 0.443 -0.029; O 0.626 2.132 -1.116; H 0.080 2.311 -1.914; H -1.445 -2.404 1.034; H 0.830 1.760 2.154; H -1.442 -1.038 -2.469; H 1.965 -1.317 2.126; H 2.871 0.420 -0.968; H 1.263 -2.349 -1.617; H 0.668 -0.936 2.906; H -0.705 2.073 2.000; H 3.079 -0.205 0.494; H 0.607 2.945 -0.554; H 0.105 -0.929 -2.834; H -2.610 -1.428 0.519; H 0.676 -3.016 -0.303; O -0.609 2.008 -3.538; H -1.438 2.369 -3.885; H -0.792 1.079 -3.253; O 3.658 -1.024 1.978; H 3.932 -0.279 2.575; H 4.323 -1.722 2.072; O 4.177 1.216 3.437; H 3.554 1.815 2.967; H 3.850 1.176 4.348; O 0.573 4.295 0.560; H -0.346 4.128 0.872; H 0.572 5.183 0.172; O 2.069 2.306 -4.164; H 1.093 2.225 -4.058; H 2.232 2.181 -5.111; O 2.369 2.504 1.772; H 2.515 1.896 1.009; H 1.945 3.301 1.394; O -1.854 3.229 1.278; H -2.091 2.515 0.634; H -2.672 3.490 1.725; O 1.552 -1.717 -3.304; H 2.254 -1.027 -3.189; H 1.681 -2.114 -4.177; O -2.842 -1.948 -2.633; H -3.370 -1.570 -1.889; H -2.695 -2.876 -2.395; O -3.912 -0.670 -0.488; H -3.354 0.147 -0.437; H -4.801 -0.428 -0.191; O 3.210 0.339 -2.684; H 2.835 1.085 -3.224; H 4.151 0.295 -2.913; O -0.242 -3.706 1.272; H -0.343 -4.502 1.815; H 0.295 -3.071 1.799"}], "run_times": ["a search by a learned potential (OrbMol-v2, with a cheap continuum), with single points by B3LYP-D4 in C-PCM water in PySCF, 3 runs (3 to 28 atoms): 18 to 416 s each on 8 vCPUs (AMD EPYC, Intel Xeon).", "relaxation of the likeliest forms by B3LYP-D4 in C-PCM water, in PySCF, 4 runs (17 to 28 atoms): 169 to 1,050 s each on 8 vCPUs (AMD EPYC).", "a search by a learned potential (OrbMol-v2, with a cheap continuum), with single points and forces by B3LYP-D4 in C-PCM water in PySCF, 2 runs (23 to 28 atoms): 315 to 463 s each on 8 vCPUs (AMD EPYC, Intel Xeon).", "relaxation of the likeliest forms by B3LYP-D4 in C-PCM water, in PySCF (3 atoms): 17 s on 4 vCPUs (AMD EPYC).", "vibrations by B3LYP-D4 in C-PCM water, in PySCF (3 atoms): 5 s on 4 vCPUs (AMD EPYC).", "def2-TZVPD single points in PySCF, in four functionals in SMD water, and in ωB97M-V also in C-PCM and a vacuum, 13 runs (1 to 28 atoms): 8 to 861 s each on 4 vCPUs (AMD EPYC, Intel Xeon).", "vibrations by B3LYP-D4 in C-PCM water, in PySCF, 7 runs (17 to 28 atoms): 191 to 807 s each on 16 vCPUs (AMD EPYC, Intel Xeon).", "a search of outer waters by a learned potential (OrbMol-v2, with a cheap continuum), 9 runs (37 to 64 atoms): 409 to 1,553 s each on 32 vCPUs (AMD EPYC, Intel Xeon).", "relaxation with outer waters by B3LYP-D4 in C-PCM water, in PySCF, 9 runs (37 to 64 atoms): 219 to 1,197 s each on 16 vCPUs (AMD EPYC, Intel Xeon).", "def2-TZVPD single points in PySCF, in three functionals in SMD water, 5 runs (59 to 64 atoms): 758 to 1,068 s each on 32 vCPUs (AMD EPYC, Intel Xeon).", "vibrations with outer waters by B3LYP-D4 in C-PCM water, in PySCF, 12 runs (37 to 61 atoms): 590 to 2,338 s each on 32 vCPUs (AMD EPYC, Intel Xeon).", "single point by B3LYP-D4 in C-PCM water, in PySCF (1 atoms): 10 s on 4 vCPUs (AMD EPYC).", "def2-TZVPD single points in PySCF, in three functionals in SMD water, 3 runs (37 atoms): 510 to 528 s each on 8 vCPUs (AMD EPYC).", "def2-TZVPD single points in PySCF, in three functionals in SMD water (53 atoms): 1,149 s on 16 vCPUs (AMD EPYC)."]}